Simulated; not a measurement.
{"formula": "Y2GeO4(CO3)", "space_group": "P-1", "property": "Seebeck coefficient against doping and temperature", "of": {"carriers": "holes"}, "method": {"name": "Boltzmann equation at a constant relaxation time, on r²SCAN's bands with spin–orbit coupling", "program": "The DFT code and BoltzTraP2 26.3.1", "known_error": "In our only tests with gaps over 1 eV in r²SCAN, on three oxides and TiCoSb, whose gaps reach 2.2 eV, it fell short of all 14 measured coefficients, typically by a third."}, "notes": ["BoltzTraP2 interpolated the bands from 142 k-points that symmetry leaves distinct, and misses further points near the edges by about 1 meV.", "Each mass is that of one parabolic band with as many holes and the same conductivity or Seebeck coefficient.", "The values without an axis are for grains of all orientations side by side. In so low a symmetry the axes are the conductivity's principal ones, which are found anew at each doping and temperature.", "While one sign of carrier conducts, the coefficient depends on how the relaxation time changes with energy, and not on its length. The second set of values has scattering in proportion to the density of states, which in doped crystals missed measurements by more, nearly always falling short, and sometimes had the wrong sign.", "The highest power factor is sought among the dopings of 10¹⁷ to 10²¹ per cm³ that give the coefficient the carriers' own sign, and leave the Fermi level within 0.5 eV of the gap.", "Doping only moves the Fermi level in the static crystal's bands, which is crude at 10²¹ per cm³. Phonon drag and polarons are left out, and whether the crystal can be so doped or so heated isn't calculated.", "The remaining notes are on the crystal's structure and ground state.", "The gap in r²SCAN is typically 20 to 30% too narrow, by our tests."], "caution": "Some of these results are doubtful; see the notes after them.", "values": {"net_doping_per_cm3": [1e+18, 1e+19, 1e+20, 1e+21], "seebeck_coefficient_microvolt_per_K": {"300 K": [755, 556, 358, 158], "600 K": [778, 580, 381, 176], "900 K": [790, 591, 392, 188]}, "seebeck_coefficient_with_scattering_by_density_of_states_microvolt_per_K": {"300 K": [733, 535, 339, 158], "600 K": [790, 591, 393, 193], "900 K": [804, 606, 407, 204]}, "seebeck_coefficient_by_axis_microvolt_per_K": {"best conducting": {"300 K": [751, 553, 354, 156], "600 K": [777, 578, 379, 174], "900 K": [788, 589, 390, 185]}, "second": {"300 K": [755, 556, 358, 158], "600 K": [781, 583, 384, 180], "900 K": [795, 597, 398, 195]}, "third": {"300 K": [785, 586, 387, 175], "600 K": [783, 585, 385, 175], "900 K": [792, 593, 394, 188]}}, "conductivity_over_relaxation_time_1e18_per_ohm_m_s": {"300 K": [0.0032, 0.032, 0.31, 2.8], "600 K": [0.0021, 0.021, 0.2, 1.9], "900 K": [0.0015, 0.015, 0.15, 1.4]}, "conductivity_over_relaxation_time_by_axis_1e18_per_ohm_m_s": {"best conducting": {"300 K": [0.0066, 0.066, 0.65, 5.7], "600 K": [0.0042, 0.042, 0.42, 3.8], "900 K": [0.0031, 0.031, 0.31, 2.8]}, "second": {"300 K": [0.0021, 0.021, 0.21, 1.9], "600 K": [0.0014, 0.014, 0.14, 1.3], "900 K": [0.0011, 0.011, 0.1, 0.96]}, "third": {"300 K": [0.00076, 0.0076, 0.076, 0.73], "600 K": [0.00056, 0.0056, 0.056, 0.5], "900 K": [0.00042, 0.0042, 0.042, 0.38]}}, "fermi_level_below_the_valence_band_top_eV": {"300 K": [-0.18, -0.12, -0.06, 0.01], "600 K": [-0.4, -0.28, -0.16, -0.03], "900 K": [-0.63, -0.45, -0.27, -0.08]}, "conductivity_mass_in_electron_masses": {"300 K": [8.9, 8.9, 9.0, 10], "600 K": [14, 14, 14, 15], "900 K": [18, 18, 19, 20]}, "seebeck_mass_in_electron_masses": {"300 K": [7.6, 7.6, 7.5, 6.6], "600 K": [4.5, 4.5, 4.5, 3.9], "900 K": [3.3, 3.3, 3.3, 2.9]}, "highest_power_factor_over_relaxation_time_1e10_W_per_m_K2_s": {"300 K": 7.3, "600 K": 5.9, "900 K": 4.9}, "doping_at_that_power_factor_per_cm3": {"300 K": 7e+20, "600 K": 7e+20, "900 K": 9e+20}, "seebeck_coefficient_at_that_power_factor_microvolt_per_K": {"300 K": 189, "600 K": 204, "900 K": 202}, "gap_of_these_bands_eV": 5.02}, "structure": {"cell": {"a": 6.566, "b": 6.703, "c": 6.729, "alpha": 96.78, "beta": 116, "gamma": 92.9}, "sites": [["Y", "2i", 0.2474, 0.3273, 0.3186], ["Y", "2i", 0.2508, 0.0862, 0.8001], ["Ge", "2i", 0.2368, 0.8376, 0.2547], ["C", "2i", 0.3041, 0.5878, 0.7693], ["O", "2i", 0.039, 0.2477, 0.9514], ["O", "2i", 0.1578, 0.712, 0.7543], ["O", "2i", 0.163, 0.0242, 0.4166], ["O", "2i", 0.234, 0.402, 0.669], ["O", "2i", 0.3744, 0.6569, 0.4118], ["O", "2i", 0.3974, 0.9769, 0.1586], ["O", "2i", 0.4821, 0.354, 0.1228]], "relaxed_in": "r²SCAN", "starting_structure": "a guess, made by putting other elements into another crystal's structure, and relaxing or resizing it with learned potentials"}, "ground_state": {"method": "r²SCAN", "program": "dft", "energy_above_hull_meV_per_atom": 0, "magnetic_order": "none"}, "notes_on_the_results": {"notes": ["The holes are so heavy that they may hop rather than move in bands, which the calculation assumes.", "The bands have a gap of 5.02 eV, against a gap of 5.02 eV without spin–orbit coupling.", "Within 0.3 eV of their top, the valence bands have maxima at Γ (one valley) and at Γ (one valley, 0.28 eV lower)."]}, "run_times": {"this_property": ["r²SCAN+SOC single point with band energies, 3 runs (22 atoms, 48 k-points): from 23 s (bands at 7 k-points) to 64 s (bands at 92 k-points) on 16 vCPUs (Intel Xeon), summing to 2.1 min.", "BoltzTraP2, band interpolation and Boltzmann transport (22 atoms, 14 bands, 142 irreducible k-points): 8 s on 4 vCPUs (AMD EPYC).", "BoltzTraP2, band interpolation and search for valleys (22 atoms, 14 bands, 142 irreducible k-points): 4 s on 4 vCPUs (AMD EPYC).", "Together these used 35 vCPU-minutes."]}}